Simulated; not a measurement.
{"formula": "CaLa2CBi", "space_group": "P4/mmm", "property": "relaxed structure and formation energy", "method": {"name": "r²SCAN+rVV10", "program": "our DFT code"}, "notes": ["A learned potential took the relaxation's first steps, and DFT finished it. No distortion of lower symmetry was looked for, except any that an order of spins or orbitals brings, so the crystal may be unstable against one.", "The values with spin–orbit coupling rest on a further run, with no atom moved. All the others leave it out. In our tests on six compounds, our DFT code and VASP differed by 0.01 eV per atom on average in the coupling's effect on the formation energy.", "The hull is built from a list of measured and predicted phases of these elements, in the same method. Most of those were relaxed by a learned potential and then loosely by DFT, which in a few left the potential's cell as it was.", "Without spin–orbit coupling, which lowers free atoms of Tl, Pb, Bi and Po, the cohesive energy is too high.", "The states at the Fermi level are averaged over about 0.1 eV.", "Our list of phases has no other structure of this formula, so none was compared."], "values": {"formation_energy_eV_per_atom": -0.647, "energy_above_hull_meV_per_atom": 30, "cohesive_energy_eV_per_atom": 4.83, "band_gap_eV": 0.0, "states_at_fermi_level_per_eV_per_atom": 0.48, "unenhanced_sommerfeld_coefficient_mJ_per_K2_per_mol_of_atoms": 1.12, "density_g_per_cm3": 6.57, "volume_Å3_per_atom": 27.24, "magnetic_order": "none", "formation_energy_with_spin_orbit_eV_per_atom": -0.632, "band_gap_with_spin_orbit_eV": 0.0, "states_at_fermi_level_with_spin_orbit_per_eV_per_atom": 0.48, "dimensions_of_bonding": 3, "is_polar": false, "nearest_neighbours_Å": {"Ca–C": 2.51, "La–C": 2.6, "La–Bi": 3.62}, "neighbours": {"Ca": "2 C at 2.51 Å (180° apart), 8 La at 3.62 Å and 4 Bi at 3.68 Å", "La": "2 C at 2.60 Å (180° apart), 4 Ca at 3.62 Å, 4 Bi at 3.62 Å and 4 La at 3.68 Å", "C": "2 Ca at 2.51 Å and 4 La at 2.60 Å [CCa₂La₄ octahedron]", "Bi": "8 La at 3.62 Å and 4 Ca at 3.68 Å [cuboctahedron]"}, "lowest_mixture_of_other_formulas": [{"formula": "Ca5Bi3", "space_group": "Pnma", "share_of_atoms": 0.32, "formation_energy_eV_per_atom": -1.048, "structure_is_from": "the Materials Project"}, {"formula": "La2Bi", "space_group": "I4/mmm", "share_of_atoms": 0.24, "formation_energy_eV_per_atom": -0.93, "structure_is_from": "the Materials Project"}, {"formula": "La4C5", "space_group": "Pbam", "share_of_atoms": 0.24, "formation_energy_eV_per_atom": -0.309, "structure_is_by_analogy": true}, {"formula": "La2C", "space_group": "R-3m", "share_of_atoms": 0.2, "formation_energy_eV_per_atom": -0.22, "structure_is_by_analogy": true}], "energy_above_that_mixture_meV_per_atom": 30}, "structure": {"cell": {"a": 5.207, "c": 5.024}, "sites": [["Ca", "1a", 0, 0, 0], ["La", "2e", 0, 0.5, 0.5], ["C", "1b", 0, 0, 0.5], ["Bi", "1c", 0.5, 0.5, 0]], "relaxed_in": "r²SCAN+rVV10", "before_relaxation": {"source": "a calculated one from the Alexandria database", "space_group": "P4/mmm", "cell": {"a": 5.228, "c": 5.07}, "sites": [["Ca", "1a", 0, 0, 0], ["La", "2e", 0, 0.5, 0.5], ["C", "1b", 0, 0, 0.5], ["Bi", "1c", 0.5, 0.5, 0]]}}, "notes_on_the_results": {"notes": ["The formation energy is relative to fcc Ca, double hcp La, graphite and rhombohedral Bi.", "No lower state came from starting with parallel or opposed spins. The first, coarse run had moments, which died in the relaxation."], "on_the_method": {"known_error": "On compounds with a large volume per atom in our tests, it missed measured formation enthalpies by 0.06 eV per atom and volumes by 1.7% on average. Its competing phases and elements may have used any of our builds. Put on one zero, their energies agreed within 0.13 meV per atom in nine of ten, but about one magnetic run in fifty ended in another state."}}, "run_times": {"relaxation_and_ground_state": ["The learned potential PET-MAD, first guess at the structure, which DFT may not use (5 atoms): 13 s on 4 vCPUs (AMD EPYC).", "Our DFT code, r²SCAN+rVV10 single point, 10 runs: from 7 s (5 atoms, 256 k-points, light settings) to 16 s (10 atoms, 128 k-points, spin-polarised, light settings) on 4 vCPUs (AMD EPYC), summing to 1.9 min.", "Our DFT code, r²SCAN+rVV10 single point, 2 runs (10 atoms, spin-polarised, light settings): 5 s (5×5×5 k-mesh) and 6 s (128 k-points) on 16 vCPUs (AMD EPYC).", "Our DFT code, r²SCAN+rVV10 relaxation, 2 runs (5 atoms, 250 k-points, spin-polarised, 4 steps): 12 to 14 s each on 16 vCPUs (AMD EPYC).", "Our DFT code, r²SCAN+rVV10 single point with band energies (5 atoms, 320 k-points, bands at 168 k-points): 13 s on 4 vCPUs (AMD EPYC).", "Our DFT code, r²SCAN+rVV10 single point with density of states (5 atoms, 128 k-points, 1,024-point k-mesh for the density of states): 15 s on 4 vCPUs (AMD EPYC).", "Our DFT code, r²SCAN+rVV10+SOC single point with density of states (5 atoms, 128 k-points, 1,024-point k-mesh for the density of states): 11 s on 16 vCPUs (AMD EPYC).", "Together these used 23 vCPU-minutes."]}}